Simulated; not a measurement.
{"formula": "Gd2Ni2Al", "space_group": "Immm", "property": "magnetic ground state among collinear orders", "method": {"name": "r²SCAN", "program": "dft", "known_error": "On compounds whose moments are Gd's in our tests, it told rightly whether a magnet has a net moment or is an antiferromagnet in 74 of 88, and gave a net moment to 14 of the 68 antiferromagnets. Its competing phases and elements may have used one too. Put on one zero, their energies agreed within 0.13 meV per atom in nine of ten, but about one magnetic run in fifty ended in another state."}, "notes": ["The moments are spins alone, and a site's is that within a sphere whose radius is about 0.4 of its atom's shortest bond.", "r²SCAN can choose the wrong magnetic order in a metal."], "caution": "Some of these results are doubtful; see the notes after them.", "values": {"magnetic_order": "antiferromagnetic", "kind_of_order_is_decided_in_this_method": false, "net_moment_μB_per_formula_unit": 0.0, "site_moments_μB": {"Gd": [7.14, -7.14], "Ni": [0.05, -0.05]}, "list_of_orders": [{"order": "parallel spins", "energy_meV_per_magnetic_atom": 0}, {"order": "the ground state's order (spins opposed in all of the Gd–Gd pairs at 3.43 Å, half at 3.50 Å, all at 4.08 Å and none at 5.20 Å)", "energy_meV_per_magnetic_atom": 5.8}, {"order": "spins opposed in none of the Gd–Gd pairs at 3.43 Å, 1/4 at 3.50 Å, half at 4.08 Å and none at 5.20 Å", "energy_meV_per_magnetic_atom": 8.0}, {"order": "spins opposed in all of the Gd–Gd pairs at 3.43 Å, half at 3.50 Å, none at 4.08 Å and none at 5.20 Å", "energy_meV_per_magnetic_atom": 11.7}]}, "structure": {"cell": {"a": 4.172, "b": 5.379, "c": 8.435}, "sites": [["Gd", "4i", 0, 0, 0.2986], ["Ni", "4g", 0, 0.2624, 0], ["Al", "2b", 0, 0.5, 0.5]], "relaxed_in": "r²SCAN", "starting_structure": "a calculated one from the Materials Project"}, "ground_state": {"method": "r²SCAN", "program": "dft", "energy_above_hull_meV_per_atom": 0}, "notes_on_the_results": {"notes": ["By their coarse meshes of k-points, the list's energies can be several meV off.", "The magnetic order is undecided, since the lowest states are too close to rank with confidence. One of them has a net moment of 15.0 μB per formula unit, and the values are for another. Spins are opposed in all of the Gd–Gd pairs at 3.40 Å and in half at 3.50 Å. The spins form (101) layers 1.5 to 2.2 Å apart, two up and two down.", "This is the lowest state found from 11 collinear starts. The list's distances and energies, per Gd, are from rougher runs with fewer k-points, on the structure relaxed from parallel spins. With the two compared states relaxed and with the full k-points, this state lies 1.6 meV per Gd below parallel spins. The list leaves out further states, from +15.9 up."]}}